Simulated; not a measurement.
{"formula": "C9H6DyN3O7", "space_group": "P-1", "property": "relaxed structure and formation energy", "method": {"name": "r²SCAN+rVV10", "program": "our DFT code", "known_error": "On molecular and organic crystals with hydrogen in our tests, none with a Hubbard U, it put 14 formation energies 0.1 eV per atom below their measured enthalpies, and made volumes 5% too small, on average. Its competing phases and elements may have used any of our builds. Put on one zero, their energies agreed within 0.13 meV per atom in nine of ten, but about one magnetic run in fifty ended in another state."}, "notes": ["The hull is built from a list of measured and predicted phases of these elements, in the same method. Most of those were relaxed by a learned potential and then loosely by DFT, which in a few left the potential's cell as it was.", "The formation energy leaves out zero-point energy, which matters with so much hydrogen, and in our tests those of compounds rich in N–H bonds lay 0.06 to 0.19 eV per atom below their measured enthalpies.", "An organic compound can lie far above the hull and still keep, since its bonds change only over high barriers.", "The groups are judged by their atoms' distances, and leave out bonds to metals.", "A label such as C1 counts that element's sites, in the structure's order.", "Our list of phases has no other structure of this formula, so none was compared.", "Dy is calculated as trivalent, with its 4f electrons held in the core, so their moment and levels are left out. Its PAW file is pslibrary's, regenerated with an added f projector that was set by agreement with VASP.", "Holding 4f in the core leaves false steps in formation energy from one lanthanide to the next. In our tests against measurement, and relative to La₂O₃, the sesquioxides in plain r²SCAN are bound too weakly by 0.4 eV for each Pr, 0.25 for Nd and 0.1 for Sm, and too strongly by up to 0.1 for Tb to Er and 0.2 for Tm. Gd's and Lu's, with 4f in the valence, are 0.15 and 0.2 too weak on that scale. The steps are smaller in alloys. The energy above the hull mostly cancels these steps. A frozen 4f shell overstates the lanthanides' contraction. In our r²SCAN tests against measured cells, insulators' volumes were typically 2% too large with Pr or Nd and 1 to 2% too small with Dy to Tm, against 0.5% too large with Y, La or Lu.", "The gap in r²SCAN+rVV10 is usually too narrow, but the 4f levels that are left out, above all Pr's and Tb's, can really lie inside a wide gap, and make the real one narrower still."], "values": {"formation_energy_eV_per_atom": -0.849, "energy_above_hull_meV_per_atom": 174, "band_gap_eV": 2.37, "gap_is_direct": false, "least_direct_gap_eV": 2.39, "density_g_per_cm3": 2.74, "volume_Å3_per_atom": 10.05, "magnetic_order_without_4f_moments": "none", "covalent_groups_of_non_metals_per_formula_unit": {"C7H4N3O2": 1, "C2O4": 1, "H2O": 1}, "dimensions_of_bonding": 2, "is_polar": false, "nearest_neighbours_Å": {"O–H": 0.98, "N–H": 1.03, "C–H": 1.08, "C–O": 1.25, "C–N": 1.31, "C–C": 1.38, "Dy–O": 2.3}, "neighbours": {"Dy": "7 O at 2.30 to 2.38 Å and 1 N at 2.54 Å", "C1 and C3": "1 O at 1.25 to 1.30 Å, 1 N at 1.31 to 1.35 Å and 1 C at 1.45 Å", "C2 and C9": "2 O at 1.25 to 1.26 Å (126° apart) and 1 C at 1.54 to 1.55 Å", "C4": "1 N at 1.35 Å and 2 C at 1.40 and 1.45 Å", "C5": "3 C (2 at 1.40 and 1 at 1.45 Å)", "C6 and C8": "1 H at 1.08 to 1.09 Å and 2 C at 1.38 to 1.40 Å (C–C–C 118 to 119°)", "C7": "1 H at 1.09 Å, 1 N at 1.33 Å and 1 C at 1.40 Å (N–C–C 124°)", "O1": "1 C at 1.30 Å and 2 Dy at 2.34 Å", "O2, O4, O5 and O6": "1 C at 1.25 to 1.26 Å and 1 Dy at 2.30 to 2.35 Å", "O3": "1 C at 1.25 Å", "O7": "2 H at 0.98 Å (105° apart) and 1 Dy at 2.38 Å", "N1": "1 C at 1.31 Å and 1 N at 1.36 Å (C–N–N 118°)", "N2": "1 H at 1.03 Å, 1 C at 1.35 Å and 1 N at 1.36 Å (C–N–N 128°)", "N3": "2 C at 1.33 and 1.35 Å (118° apart) and 1 Dy at 2.54 Å", "H1": "1 N at 1.03 Å, facing 1 O at 1.80 Å (N–H···O 164°)", "H2, H3 and H5": "1 C at 1.08 to 1.09 Å", "H4 and H6": "1 O at 0.98 Å, facing 1 O at 1.82 to 1.84 Å (O–H···O 162 to 170°)"}, "shortest_distances_of_other_pairs_Å": {"Dy–Dy": 3.9}, "lowest_mixture_of_other_formulas": [{"formula": "NH4CH2O2N", "space_group": "Ibam", "share_of_atoms": 0.291, "formation_energy_eV_per_atom": -0.731, "structure_is_from": "the Materials Project"}, {"formula": "Dy2(CO3)3", "space_group": "I2_13", "share_of_atoms": 0.269, "formation_energy_eV_per_atom": -2.484, "structure_is_by_analogy": true}, {"formula": "C", "share_of_atoms": 0.248}, {"formula": "NH4HCO3", "space_group": "Pccn", "share_of_atoms": 0.144, "formation_energy_eV_per_atom": -0.965, "structure_is_from": "the Materials Project"}, {"formula": "N2", "space_group": "P4_2/mnm", "share_of_atoms": 0.048, "formation_energy_eV_per_atom": -0.047, "structure_is_from": "the Materials Project"}], "energy_above_that_mixture_meV_per_atom": 174}, "structure": {"cell": {"a": 6.988, "b": 7.724, "c": 10.147, "alpha": 92.06, "beta": 101.42, "gamma": 102.42}, "sites": [["Dy", "2i", 0.2141, 0.206, 0.0772], ["C", "2i", 0.0554, 0.8799, 0.2356], ["C", "2i", 0.0912, 0.5501, 0.9732], ["C", "2i", 0.1516, 0.7525, 0.4906], ["C", "2i", 0.1675, 0.0041, 0.3492], ["C", "2i", 0.2116, 0.9421, 0.4769], ["C", "2i", 0.3052, 0.0649, 0.5873], ["C", "2i", 0.3125, 0.292, 0.433], ["C", "2i", 0.3527, 0.2429, 0.5653], ["C", "2i", 0.4982, 0.0487, 0.9348], ["O", "2i", 0.0083, 0.9405, 0.1184], ["O", "2i", 0.0711, 0.684, 0.9109], ["O", "2i", 0.1844, 0.6814, 0.5994], ["O", "2i", 0.246, 0.4881, 0.9974], ["O", "2i", 0.4044, 0.1702, 0.9212], ["O", "2i", 0.4117, 0.0036, 0.1484], ["O", "2i", 0.474, 0.6105, 0.8081], ["N", "2i", 0.0003, 0.7103, 0.2503], ["N", "2i", 0.0528, 0.6539, 0.3747], ["N", "2i", 0.2229, 0.1768, 0.3268], ["H", "2i", -0.0133, 0.5224, 0.3809], ["H", "2i", 0.339, 0.0205, 0.6873], ["H", "2i", 0.3535, 0.43, 0.4114], ["H", "2i", 0.3794, 0.6603, 0.7449], ["H", "2i", 0.4185, 0.3426, 0.6494], ["H", "2i", 0.3975, 0.5545, 0.8731]], "relaxed_in": "r²SCAN+rVV10", "before_relaxation": {"source": "a measured one from the Crystallography Open Database", "space_group": "P-1", "cell": {"a": 7.138, "b": 7.813, "c": 10.366, "alpha": 90.68, "beta": 103.09, "gamma": 101.71}, "sites": [["Dy", "2i", 0.2141, 0.2022, 0.0735], ["C", "2i", 0.0582, 0.8796, 0.235], ["C", "2i", 0.0882, 0.5492, 0.9731], ["C", "2i", 0.1463, 0.7512, 0.4885], ["C", "2i", 0.1694, 0.001, 0.3464], ["C", "2i", 0.2099, 0.9386, 0.4737], ["C", "2i", 0.3031, 0.0582, 0.5813], ["C", "2i", 0.32, 0.2813, 0.4261], ["C", "2i", 0.3569, 0.2314, 0.5574], ["C", "2i", 0.4945, 0.0492, 0.9352], ["O", "2i", 0.0137, 0.9414, 0.1178], ["O", "2i", 0.0636, 0.6824, 0.912], ["O", "2i", 0.1753, 0.6816, 0.5984], ["O", "2i", 0.2394, 0.4861, 0.9948], ["O", "2i", 0.3993, 0.1673, 0.9199], ["O", "2i", 0.415, 0.0002, 0.145], ["O", "2i", 0.4737, 0.6151, 0.8103], ["N", "2i", 0.0016, 0.7131, 0.25], ["N", "2i", 0.0509, 0.6564, 0.3762], ["N", "2i", 0.2295, 0.1698, 0.3224], ["H", "2i", 0.0156, 0.5456, 0.3836], ["H", "2i", 0.3283, 0.0212, 0.6673], ["H", "2i", 0.3609, 0.3985, 0.4108], ["H", "2i", 0.39, 0.643, 0.758], ["H", "2i", 0.417, 0.3145, 0.6273], ["H", "2i", 0.421, 0.551, 0.837]]}}, "measured": ["The calculation began from the structure of COD 4348269 (Wang et al., Inorg. Chem. Front., 2014, doi:10.1039/C4QI00100A)."], "notes_on_the_results": {"notes": ["DFT reaches this structure both by itself and after a learned potential has taken the relaxation's first steps. No distortion of lower symmetry was looked for, except any that an order of spins or orbitals brings, so the crystal may be unstable against one.", "Its volume ends 5% smaller than in the measured structure from which it began. The calculation leaves out thermal and zero-point expansion.", "Through its 7 O and 1 N, Dy shares an edge with 1 Dy. That count leaves out C.", "The strongest bonds, judged by their lengths, form layers, and the shortest contact between those is O–H at 1.80 Å. Between atoms other than H it is O–O at 2.78 Å.", "The formation energy is relative to hcp Dy (taken without spin, though weak 5d moments would lower that metal by about 20 meV per atom in r²SCAN with 4f frozen), graphite, O₂ molecules, N₂ molecules and H₂ molecules.", "No moments survive from a start with parallel spins.", "The band gap is indirect, from the zone-boundary point k = (0, 0.5, 0) to Γ. The least direct gap lies at Γ. Here k is in the reciprocal axes of the conventional cell."]}, "run_times": {"relaxation_and_ground_state": ["The learned potential PET-OMat, first guess at the structure, which DFT may not use (52 atoms): 21 s on 4 vCPUs (Intel Xeon).", "Our DFT code, r²SCAN+rVV10 single point, 2 runs (52 atoms, 18 k-points, spin-polarised): 16 s each on 16 vCPUs (AMD EPYC).", "Our DFT code, r²SCAN+rVV10 relaxation, 4 runs (52 atoms): from 16 s (24 k-points, 2 steps) to 37 s (18 k-points, 13 steps) on 16 vCPUs (AMD EPYC), summing to 1.8 min.", "Our DFT code, r²SCAN+rVV10 single point with band energies, 2 runs (52 atoms, 24 k-points): 17 s (bands at 23 k-points) and 28 s (bands at 106 k-points) on 16 vCPUs (AMD EPYC).", "Together these used 50 vCPU-minutes."]}}